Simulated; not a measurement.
{"formula": "TmNiP", "space_group": "P6_3/mmc", "property": "band gap", "method": {"name": "HSE06, without phonons or spin–orbit coupling", "program": "our DFT code", "known_error": "In our tests HSE06 closed several narrow gaps, of up to 0.3 eV, and an optical one of 0.75 eV. A zero can also be false where the real crystal has a lower symmetry."}, "notes": ["The remaining notes are on the crystal's structure and ground state.", "Tm is calculated as trivalent, with its 4f electrons held in the core, so their moment and levels are left out. Its PAW file is pslibrary's, regenerated with an added f projector that was set by agreement with VASP."], "structure": {"cell": {"a": 3.845, "c": 15.102}, "sites": [["Tm", "2a", 0, 0, 0], ["Tm", "2b", 0, 0, 0.25], ["Ni", "4f", "1/3", "2/3", 0.1299], ["P", "4f", "1/3", "2/3", 0.6221]], "relaxed_in": "r²SCAN", "starting_structure": "a calculated one from the Materials Project"}, "values": {"band_gap_eV": 0.0}, "ground_state": {"method": "r²SCAN", "program": "our DFT code", "energy_above_hull_meV_per_atom": 0, "band_gap_eV": 0.0, "magnetic_order_without_4f_moments": "none"}, "run_times": {"this_property": ["Our DFT code, HSE06 single point with band energies (12 atoms, 98 k-points, bands at 3 k-points): 1.9 min on 16 vCPUs (AMD EPYC)."]}}